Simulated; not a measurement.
{"formula": "NbCoGe", "space_group": "Pnma", "property": "electric field gradients and quadrupole couplings", "method": {"name": "r²SCAN", "program": "dft", "known_error": "In our tests on 74 crystals, none a known magnet or with a U, 83 quadrupole couplings lay typically 10% from the measured ones, but small ones can be far off, and in four salts with nearly degenerate d orbitals Fe's Mössbauer splittings were mostly 1.6 to 3 times too large."}, "notes": ["The gradients are for atoms at rest. Vzz is the tensor's principal value of largest size. A coupling is the size of eQVzz/h, for the isotope's tabulated quadrupole moment Q (Stone, IAEA, INDC(NDS)-0833, 2021).", "The gradients are those of the magnetic state, whose order, uneven filling of the orbitals or slight distortion can give a site a gradient or an asymmetry that the structure's symmetry forbids. Where it makes a site's atoms differ, the largest is given. An NQR line leaves out the hyperfine field of that order, which would split it.", "The remaining notes are on the crystal's structure and ground state.", "A real form can lie above another if it is made at high pressure or temperature. DFT can also misrank two forms, as r²SCAN puts rutile above anatase, and hcp Co above bcc.", "r²SCAN puts the magnetic metals Cr, Fe and Co too low in energy beside many of their compounds, so one that has been made can seem unstable, most of all where that element is among its competing phases."], "caution": "Some of these results are doubtful; see the notes after them.", "values": {"sites": {"Nb": {"Vzz_1e21_V_per_m2": -4.84, "asymmetry": 0.69, "Vzz_axis": "towards a neighbouring Co", "isotope": "93Nb", "quadrupole_coupling_size_MHz": 37.5, "highest_NQR_line_MHz": 6.0}, "Co": {"Vzz_1e21_V_per_m2": 1.76, "asymmetry": 0.49, "isotope": "59Co", "quadrupole_coupling_size_MHz": 17.9, "highest_NQR_line_MHz": 3.73}, "Ge": {"Vzz_1e21_V_per_m2": 2.91, "asymmetry": 0.65, "isotope": "73Ge", "quadrupole_coupling_size_MHz": 13.8, "highest_NQR_line_MHz": 2.22}}}, "structure": {"cell": {"a": 6.321, "b": 3.736, "c": 7.104}, "sites": [["Nb", "4c", 0.0196, 0.25, 0.185], ["Co", "4c", 0.1389, 0.25, 0.5632], ["Ge", "4c", 0.2694, 0.25, 0.883]], "relaxed_in": "r²SCAN", "starting_structure": "a calculated one from the Materials Project"}, "ground_state": {"method": "r²SCAN", "program": "dft", "energy_above_hull_meV_per_atom": 93, "magnetic_order": "antiferromagnetic", "kind_of_order_is_decided_in_this_method": false}, "notes_on_the_results": {"notes": ["By Löwdin's projections, Nb's d orbitals hold 4.36 electrons, and dxy + dx²−y² − (dxz + dyz)/2 − dz² is −0.08, with z along the axis of Vzz. These counts move charge from anions to cations, so they compare only between sites with like neighbours, and to about 0.03 electron. A positive imbalance makes Vzz more positive, but uneven p orbitals, which aren't counted, often outweigh it.", "At Co and Ge, a coarser mesh of k-points may change the gradient by up to a quarter, or by 0.04 × 10²¹ V/m² where it is small.", "The remaining notes are on the crystal's structure and ground state.", "The crystal lies 93 meV per atom above another structure of this formula, one built by analogy with a form of NbCoSn, in space group F-43m.", "The magnetic order is undecided, since the lowest states are too close to rank with confidence. DFT often gives a metal weak moments that the real one lacks, so this one's may not be real."]}, "run_times": {"this_property": ["r²SCAN single point with electric field gradients, 2 runs (24 atoms, spin-polarised): 87 s (294 k-points) and 2.5 min (560 k-points) on 16 vCPUs (AMD EPYC).", "r²SCAN single point (24 atoms, 256 k-points, spin-polarised): 1.9 min on 16 vCPUs (AMD EPYC).", "Together these used 95 vCPU-minutes."]}}